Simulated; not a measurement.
{"formula": "KH3Se2O8", "space_group": "P2_1/c", "property": "point defect", "of": {"defect": "F on O's site", "site": ["O", "4e", 0.3782, 0.2206, 0.8802]}, "method": {"name": "HSE06 supercell at one k-point, with the atoms held where r²SCAN left them after a search in PBEsol, and corrected for its size", "program": "VASP 6.6.1, with our DFT code for the band gap and the permittivities, and pydefect 0.10.1 for the correction", "known_error": "Twenty donors' levels were 0.13 eV from measured ones on average, but the eight deeper than 0.1 eV were 0.3 off and the worst 1.2; it binds localised holes less deeply than our study in r²SCAN, by up to 2 eV in the widest gaps."}, "notes": ["Only the nearest neighbours are listed, so longer bonds may be left out.", "The remaining notes are on the crystal's structure and ground state.", "The gap in r²SCAN is typically 20 to 30% too narrow, by our tests."], "caution": "Some of these results are doubtful; see the notes after them.", "values": {"host_band_gap_eV": 5.83, "stable_charges": [1, -1], "transition_levels": [{"charges": "+1/-1", "above_valence_band_eV": 2.77, "below_conduction_band_eV": 3.05}]}, "structure": {"cell": {"a": 7.87, "b": 11.998, "c": 8.688, "beta": 111.07}, "sites": [["K", "4e", 0.1343, 0.2473, 0.0471], ["H", "4e", 0.2288, 0.5744, 0.4996], ["H", "4e", 0.2602, 0.6254, 0.8465], ["H", "4e", 0.3504, 0.571, 0.2029], ["Se", "4e", 0.0564, 0.4996, 0.2549], ["Se", "4e", 0.4315, 0.7163, 0.0763], ["O", "4e", 0.0485, 0.62, 0.7645], ["O", "4e", 0.0697, 0.1095, 0.278], ["O", "4e", 0.192, 0.0041, 0.649], ["O", "4e", 0.1933, 0.4964, 0.4625], ["O", "4e", 0.2497, 0.7098, 0.5442], ["O", "4e", 0.3782, 0.2206, 0.8802], ["O", "4e", 0.3975, 0.6345, 0.9066], ["O", "4e", 0.46, 0.626, 0.2347]], "relaxed_in": "r²SCAN", "starting_structure": "a measured one from the Crystallography Open Database"}, "ground_state": {"method": "r²SCAN", "program": "our DFT code", "energy_above_hull_meV_per_atom": 2, "magnetic_order": "none"}, "notes_on_the_results": {"notes": ["Charges from +1 to −1 were calculated, in a supercell of 112 atoms whose images lie 9.4 Å apart. There, at one mean-value k-point, away from Γ, VASP relaxed twelve defect structures with PBEsol, and then, with r²SCAN, the best at each charge that the defect held. A relaxation stops, often at its first step in the second functional, once it is predicted to gain under 4 meV more in the first or 8 meV in the second, and that gain is counted. One that runs out of steps may have up to 50 meV left. The size correction (after Kumagai and Oba) uses a static permittivity of 4.6 to 5.8 by axis. Of three sites it is on the one that is lowest at a charge of +1, by 0.04 and 0.05 eV in PBEsol. Its other charges were started only there, and on another site its levels may differ. Of the eight sites that O has, only three were calculated.", "VASP then ran HSE06 on three of the defect's structures and on the perfect cell, with the atoms held. Those are the states that were stable in r²SCAN or might become so, and the hybrid hasn't tested any other charge. The valence-band top is the perfect cell's highest level, moved by r²SCAN's step from its k-point to the true top, and the gap of 5.8 eV is HSE06's by our DFT code.", "As the Fermi level rises through the gap, the defect's charge goes from +1 to −1. (+1/−1) lies 2.77 eV above the valence-band top and 3.05 eV below the conduction-band bottom. It takes more than one electron at once (negative U), and there the charge 0 lies 0.74 eV higher.", "Counting from the valence-band top, the study from r²SCAN's energies, in the same gap, has (+1/0) unsettled at 2.59 eV; (0/−1) at 2.80 eV. That study's energy at a charge of 0 isn't plain r²SCAN's, whose self-interaction tends to spread a carrier. The trapped hole's energy is taken from its orbital, as calculated in the same structure without that carrier.", "At a charge of +1, it has 1 Se at 1.75 Å, where O had 1 Se at 1.60 Å. At a charge of −1, it has 1 Se at 1.96 Å and 2 K at 2.53 to 2.61 Å, where O had 1 Se at 1.60 Å, and lies 0.6 Å off the site, and one H atom has moved 1.0 Å off its site.", "With self-interaction taken out, the study in r²SCAN traps a hole 2.80 eV from the valence-band top, at a charge of 0. Methods can differ by half an eV or more on such a carrier, even on one structure.", "HSE06 often makes so wide a gap too narrow, by a few tenths of an eV or, in the widest, by over 2 eV, so levels may lie further from one edge or both than is given, and one just inside the true gap may be missed."]}, "run_times": {"this_property": ["Our DFT code, r²SCAN single point (56 atoms, 12 k-points): 16 s on 16 vCPUs (Intel Xeon).", "Our DFT code, HSE06 single point with band energies (56 atoms, 8 k-points, bands at 1 k-point): 4.1 min on 32 vCPUs (Intel Xeon).", "Our DFT code, r²SCAN single point with band energies (56 atoms, 24 k-points, bands at 4 k-points): 23 s on 16 vCPUs (Intel Xeon).", "Our DFT code, r²SCAN DFPT Γ-point phonons, permittivity and Born charges with their ground state (56 atoms, 12 k-points, further k-points of its own for the field's response): 4.4 min on 16 vCPUs (Intel Xeon).", "pydefect, finite-size charge corrections, 18 runs: 2 to 9 s each on 4 vCPUs, summing to 68 s.", "Its runs, timed or not, include those on the perfect crystal, and the semilocal search for the defect's structures."]}}